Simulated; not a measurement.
{"formula": "Cs2VCl4", "space_group": "I4/mmm", "property": "relaxed structure and formation energy", "method": {"name": "r²SCAN+U+rVV10 (U = 1 eV on V)", "program": "dft", "known_error": "On oxides and halides with a U in our tests, it missed measured formation enthalpies by 0.03 eV per atom and volumes by 2% on average. Its competing phases and elements may have used any of our builds. Put on one zero, their energies agreed within 0.13 meV per atom in nine of ten, but about one magnetic run in fifty ended in another state."}, "notes": ["A learned potential took the relaxation's first steps, and DFT finished it. No distortion of lower symmetry was looked for, except any that an order of spins or orbitals brings, so the crystal may be unstable against one.", "The hull is built from a list of measured and predicted phases of these elements, in the same method. Most of those were relaxed by a learned potential and then loosely by DFT, which in a few left the potential's cell as it was.", "The energies of the metals with a U, and of O₂, F₂ and Cl₂, each have a shift that is fitted to measured formation enthalpies.", "A label such as Cl1 counts that element's sites, in the structure's order.", "The formation energy is relative to bcc Cs, V's fitted energy and Cl₂'s fitted energy.", "Our list of phases has no other structure of this formula, so none was compared.", "Its gap is called direct or indirect in the zone of the magnetic cell, which is twice as large as the crystal's primitive cell and folds its bands.", "In our tests on five chlorides and bromides, the gap in r²SCAN with a U was up to 1.5 eV too narrow.", "r²SCAN+U+rVV10 can choose the wrong magnetic order, or give one to a crystal that really has none."], "structure": {"cell": {"a": 5.044, "c": 16.782}, "sites": [["Cs", "4e", 0, 0, 0.3552], ["V", "2a", 0, 0, 0], ["Cl", "4c", 0, 0.5, 0], ["Cl", "4e", 0, 0, 0.1494]], "relaxed_in": "r²SCAN+U+rVV10 (U = 1 eV on V)", "before_relaxation": {"source": "a calculated one from the Alexandria database", "space_group": "I4/mmm", "cell": {"a": 5.104, "c": 17.106}, "sites": [["Cs", "4e", 0, 0, 0.3558], ["V", "2a", 0, 0, 0], ["Cl", "4c", 0, 0.5, 0], ["Cl", "4e", 0, 0, 0.1464]]}}, "values": {"formation_energy_eV_per_atom": -2.044, "energy_above_hull_meV_per_atom": 23, "band_gap_eV": 2.96, "gap_is_direct": false, "least_direct_gap_eV": 2.97, "density_g_per_cm3": 3.57, "volume_Å3_per_atom": 30.5, "magnetic_order": "antiferromagnetic", "kind_of_order_is_decided_in_this_method": true, "net_moment_μB_per_formula_unit": 0.0, "dimensions_of_bonding": 3, "is_polar": false, "nearest_neighbours_Å": {"V–Cl": 2.51, "Cs–Cl": 3.45}, "neighbours": {"Cs": "9 Cl (1 at 3.45, 4 at 3.50 and 4 at 3.57 Å)", "V": "6 Cl (2 at 2.51 and 4 at 2.52 Å) [VCl₆ octahedron]", "Cl1": "2 V at 2.52 Å (180° apart) and 4 Cs at 3.50 Å", "Cl2": "1 V at 2.51 Å and 5 Cs (1 at 3.45 and 4 at 3.57 Å)"}, "lowest_mixture_of_other_formulas": [{"formula": "CsVCl3", "space_group": "P6_3/mmc", "share_of_atoms": 0.714, "formation_energy_eV_per_atom": -1.98, "structure_is_from": "the Materials Project"}, {"formula": "CsCl", "space_group": "Pm-3m", "share_of_atoms": 0.286, "formation_energy_eV_per_atom": -2.285, "structure_is_from": "the Materials Project"}], "energy_above_that_mixture_meV_per_atom": 23}, "notes_on_the_results": {"notes": ["Through its 6 Cl, V shares corners with 4 V (V–Cl–V 180°). That count leaves out Cs.", "The relaxed crystal is itself among the listed phases, one built by analogy with a form of Cs₂MnCl₄.", "Occupations of the d shells' natural orbitals, out of 1 for each spin, with U = 1 eV on V: V, majority 0.99 × 3, 0.16, 0.14 and minority 0.12, 0.11, 0.04 × 3."]}, "run_times": {"relaxation_and_ground_state": ["The learned potential PET-OMat, first guess at the structure, which DFT may not use (7 atoms): 13 s on 4 vCPUs (Intel Xeon).", "r²SCAN+U+rVV10 single point, 8 runs: from 9 s (7 atoms, 75 k-points, light settings) to 25 s (7 atoms, 243 k-points, spin-polarised) on 4 vCPUs (Intel Xeon), summing to 2.0 min.", "r²SCAN+U+rVV10 single point, 2 runs (14 atoms, spin-polarised): 7 s (36 k-points, light settings) and 13 s (120 k-points) on 16 vCPUs (Intel Xeon).", "r²SCAN+U+rVV10 relaxation (7 atoms, 75 k-points, spin-polarised, 5 steps): 11 s on 16 vCPUs (Intel Xeon).", "r²SCAN+U+rVV10 single point with band energies, 2 runs (14 atoms, 120 k-points, spin-polarised): 18 s (bands at 33 k-points) and 20 s (bands at 11 k-points) on 16 vCPUs (Intel Xeon).", "Together these used 27 vCPU-minutes."]}}